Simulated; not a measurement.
{"formula": "Mg8Ir2Bi3", "space_group": "Cmmm", "property": "optical response and colour of a metal", "method": {"name": "r²SCAN", "program": "dft", "known_error": "In our tests on 21 metals, its reflectance near 633 nm missed the measured one by 4 percentage points in the median, but by 19 to 28 in copper, TiN and AuAl₂, and in an earlier test by 38 in VN."}, "notes": ["The spectrum is that of independent particles, without local fields or spin–orbit coupling. The free electrons' damping isn't calculated, but taken as 0.1 eV. The transitions between bands are smeared by 0.1 eV, and their lifetimes, which would smooth peaks and dips, are left out.", "A reflectance is a flat surface's at normal incidence, and the colour is that of its mirror reflection in daylight. They and ε are means over polarisations. The film is free-standing and has that mean ε, and the sunlight is AM1.5G. The sphere is far smaller than the wavelength, and a value for a range is a mean over photon energy.", "The lowest plasmon is taken as the first energy at which ε₁ rises through zero with an ε₂ under 2, or under 5 if that zero is sharp. The strongest peak of energy loss can lie far higher. Over 8 eV ε₁ often grazes zero, so the plasmon can be many eV wide, and another zero could have counted. Its energy hasn't been tested against measurement."], "structure": {"cell": {"a": 9.099, "b": 13.946, "c": 4.701}, "sites": [["Mg", "4i", 0, 0.1826, 0], ["Mg", "4i", 0, 0.376, 0], ["Mg", "8q", 0.214, 0.1497, 0.5], ["Ir", "4j", 0, 0.2856, 0.5], ["Bi", "2c", 0.5, 0, 0.5], ["Bi", "4g", 0.1775, 0, 0]], "relaxed_in": "r²SCAN", "starting_structure": "a calculated one from the Alexandria database"}, "values": {"unscreened_plasma_energy_of_free_electrons_eV": 3.33, "least_unscreened_plasma_energy_over_polarisations_eV": 2.2, "polarisation_of_plasmon_and_onset": "along c", "lowest_plasmon_eV": 13.27, "interband_onset_eV": null, "reflectance_percent": {"450 nm": 47, "550 nm": 55, "633 nm": 58, "650 nm": 58}, "permittivity_at_633_nm": {"ε1": -4.6, "ε2": 19}, "interband_ε2": {"0.5 eV": 49, "0.75 eV": 43, "1 eV": 35, "1.25 eV": 31, "1.5 eV": 24, "2 eV": 19, "3 eV": 11, "5 eV": 7.5}, "plasmonic_quality_−ε1/ε2_at_633_nm": 0.24, "colour_CIELAB": {"L*": 79, "a*": 1, "b*": 8, "C*": 8}, "sunlight_absorbed_by_an_opaque_piece_percent": 42, "daylight_through_a_10_nm_film_percent": 29, "width_of_hyperbolic_range_eV": 0.0, "absorption_of_a_small_sphere_in_water_um2_per_um3": {"400 to 700 nm": 19, "700 to 1350 nm": 5.3}, "mean_interband_ε2_from_800_to_2500_nm": 36}, "ground_state": {"method": "r²SCAN", "program": "dft", "energy_above_hull_meV_per_atom": 125, "magnetic_order": "none"}, "notes_on_the_results": {"notes": ["The free electrons' plasma energy is 3.33 eV (3.6 along a, 2.2 along b and 3.9 along c). The plasmon is given for light polarised along c, where the crystal conducts best. That polarisation's ε₁ first rises through zero at 2.39 eV, but with an ε₂ of 11 that is too damped to count as a plasmon. The lowest zero that is sharp, or has little loss, is the plasmon at 13.27 eV.", "For light polarised along c, the ε₂ of the transitions between bands is already over 1 at 0.3 eV, the lowest energy that is looked at, so no onset is given. A clear window, in which it stays under 1 just above the plasmon, is looked for only where the plasmon lies under 5 eV.", "At 633 nm, by axis, ε is −8.9 + 18i along a, −3.9 + 23i along b and −1.1 + 16i along c. Depending on the polarisation, it reflects 63% along a, 59% along b and 52% along c, a contrast of 12 points by the unrounded values.", "The absorption of a small sphere of it in water has no strong, clear peak between 0.5 and 5 eV, but rises to 71 μm² per μm³ by 5 eV. The sphere's plasmon needs ε₁ near −3.5 and a small ε₂.", "From 0.3 eV, the lowest energy that is looked at, to 1.70 eV, ε₁ is negative for one polarisation and positive for another, and that is the widest of several such stretches. But to count as hyperbolic it has to be larger in size than ε₂ in both, and no such range is 0.05 eV wide. Within that stretch it comes nearest at 0.96 eV, where ε is −10 + 49i along a, 19 + 33i along b and −19 + 33i along c.", "The remaining notes are on the crystal's structure and ground state.", "Spin–orbit coupling takes the ground state's density of states at the Fermi level from 0.34 to 0.41 per eV per atom."]}, "run_times": {"this_property": ["r²SCAN single point with independent-particle optics (13 atoms, 224 k-points, 112-point k-mesh for the optics, 175 bands, k·p interpolation between the k-points): 3.3 min on 4 vCPUs (Intel Xeon)."]}}